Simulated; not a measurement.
{"formula": "CaAg4Si2", "space_group": "Cmmm", "property": "electric field gradients and quadrupole couplings", "method": {"name": "r²SCAN", "program": "dft", "known_error": "In our tests on 74 crystals, 83 quadrupole couplings of various elements lay typically 10% from the measured ones, and within 25% four times in five, though small ones can be far off."}, "notes": ["The gradients are for atoms at rest. Vzz is the tensor's principal value of largest size. A coupling is the size of eQVzz/h, for the isotope's tabulated quadrupole moment Q (Stone, IAEA, INDC(NDS)-0833, 2021). A site's number counts its element's sites in the structure's order."], "caution": "Some of these results are doubtful; see the notes after them.", "structure": {"cell": {"a": 4.275, "b": 14.21, "c": 4.277}, "sites": [["Ca", "2a", 0, 0, 0], ["Ag", "4i", 0, 0.3212, 0], ["Ag", "4j", 0, 0.1793, 0.5], ["Si", "4j", 0, 0.419, 0.5]], "relaxed_in": "r²SCAN", "starting_structure": "a calculated one from the Alexandria database"}, "values": {"sites": {"Ca": {"Vzz_1e21_V_per_m2": 0.35, "asymmetry": 0.44, "Vzz_axis": "along b", "isotope": "43Ca", "quadrupole_coupling_size_MHz": 0.345, "highest_NQR_line_MHz": 0.072}, "Ag1": {"Vzz_1e21_V_per_m2": 2.84, "asymmetry": 0.75}, "Ag2": {"Vzz_1e21_V_per_m2": -3.26, "asymmetry": 0.33}, "Si": {"Vzz_1e21_V_per_m2": 1.21, "asymmetry": 0.1}}}, "ground_state": {"method": "r²SCAN", "program": "dft", "energy_above_hull_meV_per_atom": 31, "magnetic_order": "none"}, "notes_on_the_results": {"notes": ["At Ag1, Ag2 and Si, a coarser mesh of k-points may change the gradient by up to a quarter, or by 0.04 × 10²¹ V/m² where it is small."]}, "run_times": {"this_property": ["r²SCAN single point with electric field gradients, 2 runs (7 atoms): 13 s (1,500 k-points) and 20 s (3,234 k-points) on 16 vCPUs (AMD EPYC)."]}}